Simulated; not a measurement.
{"step": "WCl2* + H* → WCl* + HCl*", "face": "W(110)", "about": "Part of a network of reactions for the thermal atomic layer deposition of W on itself. The slab was cut from the crystal at rev-vdW-DF2's lattice (a = 3.172 Å), and is 6.7 Å thick, with its lowest 50% of atoms held. In rev-vdW-DF2's tests of this slab with Cl, CO and an adatom, a finer k-mesh than the energies' moved an energy of adsorption by up to 0.04 eV (2.1%), a wider cell (where the site was the same) by 0.010 eV (0.5%), and more held layers by 0.02 eV (0.8%), where the percentages are of those energies' mean size.", "method": "Plane-wave PAW DFT in our DFT code. rev-vdW-DF2 made the structures and vibrations, from starts that learned potentials proposed, and r²SCAN+rVV10, optB88-vdW and RPBE are single points on those structures. optB88-vdW is close kin to rev-vdW-DF2, so their agreement shows little, and RPBE has no dispersion, so it binds large fragments too weakly. A star marks what is adsorbed. Each fragment is alone in its cell on a clean face, where a film that grows is crowded and rough. Energies are electronic, with no zero-point energy unless they say so. The slab is W64, with its lowest 32 atoms held, in a cell of 1.14 nm² by 25 Å, with a dipole correction. Its k-mesh is 3×3 for structures and 3×3 for energies, which are extrapolated from a Gaussian smearing of 0.2 eV. Each energy had a search for lower electronic states. rev-vdW-DF2's also tested for a magnet, and the other methods have spin only where it found one. Wavenumbers are with the slab held still, so by the reduced mass the stretch of a bond to one of its atoms is too low, by up to about half where that atom is much the lighter. Reactants and products are each at their lowest found, and apart, from runs that aren't among those timed here. Atoms count as bonded within 1.22 times the sum of their covalent radii plus 0.1 Å, and hollows of different stacking aren't told apart.", "search": "The learned potential PET-MAD began 18 scans and 40 guesses with the bonds half made, and refined the lowest, which it also tried at 24 other places. Another learned potential climbed from 32 copies of the lowest tops. DFT tried 2 of the lowest paths, and a lower one may exist. Moves between sites and conformers are taken to be faster than the step. One calculator jumped between all these structures, which is the likely cause of any warning on its trajectory's energy.", "known_errors": ["Against 15 barriers of small molecules on Ru, Rh, Ir and NiAl, derived from measurements (three are those of functionals that match molecular beams, one of them RPBE), the mean absolute error was 0.41 eV (46% of the mean size) in rev-vdW-DF2, 0.50 (55%) in r²SCAN+rVV10, 0.35 (39%) in optB88-vdW and 0.16 (18%) in RPBE. On average rev-vdW-DF2 put the 7 from the gas 0.56 eV (77%) too low, the 5 splittings on the surface 0.29 eV (31%) too low and the 3 recombinations 0.28 eV (22%) too high. In rev-vdW-DF2, 29 differences between them of over 0.2 eV (0.87 on average) were 58% off, and 86% had the right sign. So rev-vdW-DF2 missed our pass mark (0.2 eV and 25%, with differences under 50% off and 85% right in sign). RPBE met it. Trends between faces are barely tested. No measured case had a halogen, a precursor or a large ligand, or was on Mo or a silicide.", "In all 26 whole reactions that were checked against tabulated enthalpies (of metal halides, carbonyls and RuO₄), all four methods put the way from the gaseous precursor to the film too far uphill, by a mean 1.6 to 1.9 eV a molecule (47% to 57% of the mean size). Their spread doesn't show this error, and how it's shared among the steps is unknown.", "A random 162 steps were searched again on PET-MAD alone, about three times as hard and from another seed. In rev-vdW-DF2 its top was over 0.1 eV lower (about 14% of a typical barrier) in 24, and that much higher in 11. Only 10 of the lower ones were converged saddles that lead to the products, and those were at most 0.5 eV lower.", "As a test of the program alone, VASP made r²SCAN+rVV10 single points on the same structures for 1099 steps of smaller fragments without spin. Its barriers differed from our DFT code's by a mean 0.004 eV (0.6% of their mean size), and by at most 0.03."], "outcome": "On the lowest proposed path DFT couldn't converge this step's saddle, so the barrier is only an estimate, which may be too high or too low. The top is no stationary point: DFT relaxed it with its reacting coordinates held where PET-MAD's path was highest, and with springs on any other bond within the adsorbate that was about to part. ", "reaction_energy_eV": {"rev-vdW-DF2": 2.45, "r²SCAN+rVV10": 2.59, "optB88-vdW": 2.41, "RPBE": 2.08, "range": "0.51 eV, 21% of their mean size (0.18 eV without RPBE)", "signs": "agree"}, "in_rev-vdW-DF2": {"apart": {"WCl2*": "W to 4 W; Cl to 1 W (×2)", "H*": "H to 3 W", "WCl*": "W to 4 W", "HCl*": "Cl to 1 W"}, "at_the_top": {"bonds_to_the_slab_Å": {"W1–W(s)": [2.47, 2.47, 2.72, 2.96], "Cl3–W(s)": [2.58]}, "own_bonds_Å": {"W1–Cl3": 2.43, "Cl2–H4": 1.31}, "bader_charge_e": -0.47, "bader_charges_e": {"W1": 0.2, "Cl2": -0.34, "Cl3": -0.57, "H4": 0.24}, "work_function_eV": {"clean": 5.02, "with_it": 5.11}, "d_band_centre_of_the_bonded_atoms_when_clean_eV": 0.0, "largest_move_of_a_slab_atom_Å": 0.18, "wavenumbers_cm-1": "148i 130i 28 49 56 65 76 116 138 177 269 2522", "structure_Å": "W1 0.00 0.00 1.87; Cl2 3.16 -2.07 3.85; Cl3 -1.84 1.30 2.75; H4 3.17 -2.18 2.55; W(s) -0.83 -1.39 0.00; W(s) -1.74 1.23 0.18; W(s) 1.93 -1.36 0.08; W(s) 1.03 1.25 0.00"}}, "run_times": ["a search for a fragment's poses with the learned potential PET-MAD (67 atoms): 266 s on 16 vCPUs (AMD EPYC).", "a search for a step's saddles with the learned potential PET-MAD (68 atoms): 956 s on 16 vCPUs (AMD EPYC).", "rev-vdW-DF2 search for a saddle and its ends in our DFT code, with the learned potential PET-MAD choosing the steps (68 atoms): 6,189 s on 16 vCPUs (AMD EPYC).", "rev-vdW-DF2 relaxation of a slab in our DFT code (64 atoms): 78 s on 16 vCPUs (Intel Xeon).", "rev-vdW-DF2 single point on a slab in our DFT code, with a search for lower electronic states, 3 runs (64 to 68 atoms): 122 to 1,062 s each on 16 vCPUs (AMD EPYC, Intel Xeon).", "r²SCAN+rVV10 single point on a slab in our DFT code, with a search for lower electronic states, 2 runs (64 to 68 atoms): 151 to 431 s each on 16 vCPUs (AMD EPYC, Intel Xeon).", "optB88-vdW single point on a slab in our DFT code, with a search for lower electronic states, 2 runs (64 to 68 atoms): 45 to 87 s each on 16 vCPUs (AMD EPYC, Intel Xeon).", "RPBE single point on a slab in our DFT code, with a search for lower electronic states, 2 runs (64 to 68 atoms): 29 to 54 s each on 16 vCPUs (AMD EPYC).", "searches for saddles and their ends with a learned potential, and not DFT (68 atoms): 35 s on one shared H100.", "rev-vdW-DF2 force constants of an adsorbate by finite differences in our DFT code (68 atoms): 852 s on 16 vCPUs (AMD EPYC)."]}